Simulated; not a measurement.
{"formula": "HfTi5Fe6", "space_group": "Cmmm", "property": "magnetic ground state among collinear orders", "method": {"name": "r²SCAN", "program": "dft", "known_error": "On metals of V to Ni other than oxides and halides in our tests, it told rightly whether a magnet has a net moment or is an antiferromagnet in 82 of 96, made strong magnets' net moments 14% too large on average, and gave moments to 13 of 22 that have no magnetic order. Its competing phases and elements may have used any of our builds. Put on one zero, their energies agreed within 0.13 meV per atom in nine of ten, but about one magnetic run in fifty ended in another state."}, "notes": ["The values leave out spin–orbit coupling.", "r²SCAN puts the magnetic metals Cr, Fe and Co too low in energy beside many of their compounds, so one that has been made can seem unstable, most of all where that element is among its competing phases."], "values": {"magnetic_order": "none", "kind_of_order_is_decided_in_this_method": true, "net_moment_μB_per_formula_unit": 0.0}, "structure": {"cell": {"a": 4.202, "b": 12.609, "c": 5.943}, "sites": [["Hf", "2a", 0, 0, 0], ["Ti", "2d", 0, 0, 0.5], ["Ti", "4i", 0, 0.3307, 0], ["Ti", "4j", 0, 0.3331, 0.5], ["Fe", "4l", 0, 0.5, 0.2577], ["Fe", "8n", 0, 0.1694, 0.2537]], "relaxed_in": "r²SCAN", "starting_structure": "a calculated one from the Alexandria database"}, "ground_state": {"method": "r²SCAN", "program": "dft", "energy_above_hull_meV_per_atom": 33}, "notes_on_the_results": {"notes": ["This is the lowest state found from 15 collinear starts. With the two compared states relaxed and with the full k-points, the best magnetic state is ferrimagnetic, with moments of up to 1.9 μB, and lies 31 meV per Fe higher."]}}